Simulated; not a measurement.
{"formula": "CrMn3Rh12", "space_group": "P4/mmm", "property": "electric field gradients and quadrupole couplings", "method": {"name": "r²SCAN", "program": "dft", "known_error": "In our tests on 74 crystals, none a known magnet or with a U, 83 quadrupole couplings lay typically 10% from the measured ones, but small ones can be far off, and in four salts with nearly degenerate d orbitals Fe's Mössbauer splittings were mostly 1.6 to 3 times too large."}, "notes": ["The gradients are for atoms at rest. Vzz is the tensor's principal value of largest size. A coupling is the size of eQVzz/h, for the isotope's tabulated quadrupole moment Q (Stone, IAEA, INDC(NDS)-0833, 2021). A site's number counts its element's sites in the structure's order.", "The gradients are those of the magnetic state, whose order, uneven filling of the orbitals or slight distortion can give a site a gradient or an asymmetry that the structure's symmetry forbids. Where it makes a site's atoms differ, the largest is given. An NQR line leaves out the hyperfine field of that order, which would split it.", "The remaining notes are on the crystal's structure and ground state.", "r²SCAN puts the magnetic metals Cr, Fe and Co too low in energy beside many of their compounds, so one that has been made can seem unstable, most of all where that element is among its competing phases.", "r²SCAN can give a metal moments that are too large, or that the real one lacks, and can choose the wrong order."], "caution": "Some of these results are doubtful; see the notes after them.", "values": {"sites": {"Cr": {"Vzz_1e21_V_per_m2": -0.59, "asymmetry": 0.0, "isotope": "53Cr", "quadrupole_coupling_size_MHz": 2.15, "highest_NQR_line_MHz": 1.07}, "Mn1": {"Vzz_1e21_V_per_m2": -0.82, "asymmetry": 0.0, "Vzz_axis": "along c", "isotope": "55Mn", "quadrupole_coupling_size_MHz": 6.51, "highest_NQR_line_MHz": 1.95}, "Mn2": {"Vzz_1e21_V_per_m2": -0.67, "asymmetry": 0.0, "Vzz_axis": "along c", "isotope": "55Mn", "quadrupole_coupling_size_MHz": 5.36, "highest_NQR_line_MHz": 1.61}, "Rh1": {"Vzz_1e21_V_per_m2": -3.56, "asymmetry": 0.0}, "Rh2": {"Vzz_1e21_V_per_m2": -1.37, "asymmetry": 0.0}, "Rh3": {"Vzz_1e21_V_per_m2": -0.74, "asymmetry": 0.0}, "Rh4": {"Vzz_1e21_V_per_m2": -1.65, "asymmetry": 0.67}, "Rh5": {"Vzz_1e21_V_per_m2": -0.49, "asymmetry": 0.47}}}, "structure": {"cell": {"a": 3.786, "c": 15.263}, "sites": [["Cr", "1a", 0, 0, 0], ["Mn", "1b", 0, 0, 0.5], ["Mn", "2g", 0, 0, 0.2502], ["Rh", "1c", 0.5, 0.5, 0], ["Rh", "1d", 0.5, 0.5, 0.5], ["Rh", "2h", 0.5, 0.5, 0.2489], ["Rh", "4i", 0, 0.5, 0.1218], ["Rh", "4i", 0, 0.5, 0.3747]], "relaxed_in": "r²SCAN", "starting_structure": "a calculated one from the Alexandria database"}, "ground_state": {"method": "r²SCAN", "program": "dft", "energy_above_hull_meV_per_atom": 8, "magnetic_order": "ferrimagnetic", "kind_of_order_is_decided_in_this_method": false}, "notes_on_the_results": {"notes": ["At Mn1, a coarser mesh of k-points changes the gradient by 10%.", "At Mn2, a coarser mesh of k-points changes the gradient by 6%.", "By Löwdin's projections, Mn1's d orbitals hold 5.52 electrons, and dxy + dx²−y² − (dxz + dyz)/2 − dz² is −0.04, with z along the axis of Vzz; Mn2's d orbitals hold 5.51 electrons, and dxy + dx²−y² − (dxz + dyz)/2 − dz² is −0.04, with z along the axis of Vzz. These counts move charge from anions to cations, so they compare only between sites with like neighbours, and to about 0.03 electron. A positive imbalance makes Vzz more positive, but uneven p orbitals, which aren't counted, often outweigh it.", "At Cr, Rh1, Rh2, Rh3, Rh4 and Rh5, a coarser mesh of k-points may change the gradient by up to a quarter, or by 0.04 × 10²¹ V/m² where it is small.", "The remaining notes are on the crystal's structure and ground state.", "The magnetic order is undecided, since the lowest states are too close to rank with confidence."]}, "run_times": {"this_property": ["r²SCAN single point with electric field gradients, 2 runs (16 atoms, spin-polarised): 85 s (392 k-points) and 2.0 min (864 k-points) on 16 vCPUs (Intel Xeon).", "r²SCAN single point (16 atoms, 972 k-points, spin-polarised): 3.3 min on 16 vCPUs (Intel Xeon).", "Together these used 1.8 vCPU-hours."]}}